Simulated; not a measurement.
{"formula": "Sc2ZrCo", "space_group": "Cmcm", "property": "orbital make-up of the electronic states", "method": {"name": "r²SCAN, with Löwdin's projections of the states", "program": "our DFT code", "known_error": "In our tests on 61 crystals, our DFT code and VASP agreed within 0.05 eV on a centre and 1 point on a share nine times in ten, but another choice of orbitals often changes a share by 10 to 60% of itself, and typically moves a centre by 0.1 eV, or by 0.3 for an early metal's d and 0.7 for a metal's p."}, "notes": ["Our DFT code projects the states on free atoms' orbitals, made orthogonal by Löwdin's method, and our own script averages over energy, so counts and shares are approximate.", "A shell's centre is the mean energy of the middle 80% of its filled states, over all its element's atoms, and its marks are the means around their 10% and 90% points. Its count includes its share of the bonds, so a formally empty shell has one too.", "Energies are from the Fermi level, and states are counted down to −12 eV, or −17 for Sc 3d and Zr 4d. A shell may have gaps between its marks, so its centre is a mean and needn't be a level. Weight in a distant band can pull a mark far out, and the centre too.", "Densities of states are of both spins, and are converged to about 5%, except beside narrow peaks and in dips. Those at the Fermi level are averaged over about 0.1 eV, so beside a steep edge they take in its tail.", "The rest of the states lies in shells that aren't named, such as most elements' outer s, or in no orbital, as between the atoms. Most metals' empty p shells aren't projected on, so their neighbours' counts and shares take in part of that weight.", "The d shell of Sc is wide enough to take in part of the neighbours' states, so its weight in the filled states and at the Fermi level can be too high.", "The remaining notes are on the crystal's structure and ground state.", "r²SCAN puts the magnetic metals Cr, Fe and Co too low in energy beside many of their compounds, so one that has been made can seem unstable, most of all where that element is among its competing phases."], "values": {"filled_shells": {"Sc 3d": {"electrons_per_atom": 1.8, "centre_eV": -1.4, "lower_mark_eV": -2.8, "upper_mark_eV": -0.2}, "Zr 4d": {"electrons_per_atom": 3.3, "centre_eV": -1.57, "lower_mark_eV": -2.9, "upper_mark_eV": -0.3}, "Co 3d": {"electrons_per_atom": 8.0, "centre_eV": -1.88, "lower_mark_eV": -2.6, "upper_mark_eV": -1.0}}, "states_at_the_fermi_level_per_eV_per_atom": 0.81, "mean_states_per_eV_per_atom_in_ranges_from_the_fermi_level": {"−1.5 to 0 eV": 1.03, "−0.3 to 0 eV": 1.03, "0 to 0.3 eV": 0.87, "0 to 1.5 eV": 1.13}, "shares_at_the_fermi_level_percent": {"Sc 3d": 41, "Zr 4d": 26, "Co 3d": 14, "the rest": 19}, "states_at_the_fermi_level_per_eV_per_atom_of_its_element": {"Sc 3d": 0.66, "Zr 4d": 0.86, "Co 3d": 0.45}}, "structure": {"cell": {"a": 3.302, "b": 10.996, "c": 8.872}, "sites": [["Sc", "8f", 0, 0.1386, 0.071], ["Zr", "4c", 0, 0.4255, 0.25], ["Co", "4c", 0, 0.7553, 0.25]], "relaxed_in": "r²SCAN", "starting_structure": "a calculated one from the Alexandria database"}, "ground_state": {"method": "r²SCAN", "program": "our DFT code", "energy_above_hull_meV_per_atom": 52, "magnetic_order": "none"}, "notes_on_the_results": {"notes": ["Within 1.5 eV of the Fermi level the density of states, per eV and atom and averaged over about 0.1 eV, is highest (1.87) at the lower end of that range. Within 1.5 eV of the Fermi level it is lowest (0.77) at +0.05 eV."]}, "run_times": {"this_property": ["Our DFT code, r²SCAN single point with density of states (8 atoms, 484 k-points, 3,528-point k-mesh for the density of states): 35 s on 16 vCPUs (AMD EPYC)."]}}